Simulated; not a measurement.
{"material": "amorphous Si₀.₆Zr₀.₄O₁.₇₁N₀.₁₉ on 4H-SiC", "family": "amorphous insulators on GaN and silicon carbide", "design": {"channel": "4H-SiC", "host": "Si", "guest": "Zr", "share": 0.4, "nitrogen": 0.1}, "what": "one cell of amorphous Si₀.₆Zr₀.₄O₁.₇₁N₀.₁₉", "formula": "Zr15N8O64Si23", "method": "Quenched from the melt with the learned potential PET-MAD, which also gave the vibrations, and relaxed with its cell in r²SCAN (our DFT code). The gap with vibrations is from one snapshot, so its difference from the gap at rest is noisy. A gap is at Γ. It passes over one filled level for every 20 anions, and up to as many empty ones that are spread over fewer than ten atoms. The optical permittivity is from r²SCAN in VASP.", "check_against_measurements": {"summary": "Barriers for holes were compared with 18 photoemission values from three groups, mostly of simple oxides on GaN. A change of insulator within one group's values was 0.63 eV off, against 1.03 eV for predicting no change, but among the metal oxides alone it was hardly better than predicting no change. Barriers for electrons failed the same check (1.6 eV off, no better than no change), and oxynitrides, the interface's own dipole and the other properties are unchecked.", "properties": {"barrier for holes": {"bar": "missed, with an error in a change of 0.63 eV, where 0.5 was allowed and predicting no change gives 1.03", "least_change_taken_as_resolved": "0.65 eV"}}, "failed": {"barrier for electrons": "an error in a change of 1.63 eV, against a bar of 0.50 and 1.60 for predicting no change"}}, "known_limit": "Against 12 measured cases on GaN and SiC, ten of this method's conduction edges were within about 0.8 eV, as often high as low. MgO's was about 3 eV too low, and that of an oxide of Al and Ti 1.5 eV too high. So a change in the barrier for electrons between insulators was no better than predicting none.", "caveats": ["By our own rule, a cell is partly crystallised if its cations' strongest Bragg peak is over half a perfect crystal's. Glassy ones have 0.15 to 0.4 of it, and some lie between.", "The hybrid's gaps of these glasses can miss those of real films by about 2 eV either way. Silica's is 9.9 eV against a measured 8.9 (Afanas'ev and Stesmans, 2000), and MgO's barriers on GaN are 2.3 eV for holes and 0.1 for electrons, against a measured 1.2 and 2.8 (Supardan and colleagues, 2019)."], "quench_ps": 14.1, "partly_crystallised": false, "density_g_cm3": 3.389, "optical_permittivity_zz": 3.066, "gap_ev": {"r2scan": 4.326, "hse06": 5.312, "dielectric_dependent_pbe0": 6.769, "dielectric_dependent_pbe0_with_vibrations": 6.431}, "cations": {"Si": {"anions_around": 4.087, "median_bond_angstrom": 1.634}, "Zr": {"anions_around": 5.8, "median_bond_angstrom": 2.106}}, "largest_force_left_ev_angstrom": 0.017, "structure_from_learned_potential": {"lattice_angstrom": [[11.57, 0.0, 0.0], [0.0, 11.57, 0.0], [0.0, 0.0, 11.57]], "sites_fractional": [["O", 0.735, 0.9732, 0.2702], ["O", 0.4126, 0.6934, 0.0647], ["O", 0.172, 0.447, 0.8], ["O", 0.3392, 0.0238, 0.424], ["O", 0.811, 0.5661, 0.8472], ["Si", 0.7383, 0.0571, 0.9831], ["O", 0.9636, 0.5131, 0.9858], ["O", 0.7267, 0.8884, 0.7709], ["O", 0.3023, 0.593, 0.3107], ["Zr", 0.9899, 0.0569, 0.8397], ["N", 0.6096, 0.7588, 0.9351], ["Si", 0.8966, 0.6308, 0.9379], ["O", 0.2811, 0.8079, 0.2353], ["O", 0.4564, 0.5945, 0.8621], ["Si", 0.9306, 0.1126, 0.5728], ["O", 0.2515, 0.8882, 0.8644], ["Si", 0.7504, 0.1081, 0.2404], ["Zr", 0.7582, 0.3499, 0.5642], ["Si", 0.1367, 0.8176, 0.2406], ["Si", 0.112, 0.7042, 0.6264], ["Si", 0.61, 0.8149, 0.7965], ["O", 0.1237, 0.1421, 0.2931], ["O", 0.0183, 0.3169, 0.8654], ["Si", 0.714, 0.7923, 0.0347], ["O", 0.7823, 0.285, 0.7471], ["O", 0.9339, 0.8745, 0.4054], ["O", 0.4574, 0.5126, 0.6549], ["O", 0.8698, 0.2239, 0.5172], ["O", 0.1644, 0.489, 0.1471], ["O", 0.0205, 0.1229, 0.0896], ["O", 0.0275, 0.3219, 0.1939], ["Si", 0.5133, 0.652, 0.9781], ["O", 0.1477, 0.6535, 0.4888], ["O", 0.5081, 0.9109, 0.7833], ["N", 0.7758, 0.5191, 0.6188], ["O", 0.1496, 0.7537, 0.09], ["Zr", 0.1272, 0.4339, 0.9691], ["Zr", 0.3125, 0.5482, 0.7634], ["Zr", 0.4116, 0.3527, 0.5749], ["O", 0.0901, 0.3654, 0.585], ["O", 0.8225, 0.7033, 0.0321], ["O", 0.2221, 0.3455, 0.3262], ["O", 0.5865, 0.5573, 0.051], ["O", 0.3248, 0.3222, 0.7197], ["O", 0.6559, 0.174, 0.3178], ["Zr", 0.6191, 0.3926, 0.0542], ["O", 0.7787, 0.3449, 0.0134], ["Si", 0.8434, 0.7763, 0.4459], ["O", 0.6567, 0.7897, 0.1612], ["O", 0.9914, 0.7132, 0.8808], ["O", 0.7245, 0.7795, 0.376], ["N", 0.0728, 0.4727, 0.379], ["O", 0.5708, 0.3551, 0.2139], ["Zr", 0.2724, 0.6405, 0.1423], ["Si", 0.2591, 0.0203, 0.9013], ["N", 0.2108, 0.6861, 0.7295], ["Zr", 0.6175, 0.2597, 0.8005], ["Si", 0.1186, 0.4108, 0.2547], ["Si", 0.8316, 0.8943, 0.6783], ["O", 0.5162, 0.1394, 0.7224], ["O", 0.2257, 0.0401, 0.0431], ["O", 0.257, 0.2615, 0.5109], ["Si", 0.0537, 0.9123, 0.4695], ["Zr", 0.6161, 0.5414, 0.7221], ["O", 0.071, 0.6958, 0.2812], ["Zr", 0.2912, 0.1721, 0.3526], ["O", 0.4639, 0.2739, 0.411], ["N", 0.2894, 0.4816, 0.5184], ["O", 0.1697, 0.1066, 0.8292], ["Zr", 0.1533, 0.7527, 0.906], ["Si", 0.6569, 0.8581, 0.2829], ["O", 0.0486, 0.9384, 0.9614], ["O", 0.6696, 0.3717, 0.4204], ["Si", 0.0918, 0.0034, 0.0767], ["O", 0.9977, 0.6255, 0.6561], ["O", 0.001, 0.1555, 0.6892], ["O", 0.845, 0.1102, 0.9131], ["Si", 0.0127, 0.1826, 0.2185], ["Si", 0.8711, 0.6279, 0.5928], ["Zr", 0.3652, 0.8647, 0.3796], ["Si", 0.2911, 0.6099, 0.4484], ["Si", 0.1784, 0.3884, 0.4724], ["Si", 0.0394, 0.6128, 0.392], ["O", 0.9457, 0.9182, 0.7566], ["O", 0.1558, 0.8786, 0.3793], ["O", 0.6265, 0.0826, 0.897], ["O", 0.6329, 0.4268, 0.8549], ["Si", 0.5856, 0.2943, 0.3392], ["O", 0.5259, 0.8761, 0.3246], ["N", 0.9073, 0.6418, 0.4442], ["Zr", 0.1473, 0.2858, 0.7247], ["O", 0.3739, 0.1733, 0.2018], ["N", 0.3926, 0.0734, 0.9101], ["O", 0.3592, 0.7258, 0.4862], ["O", 0.5932, 0.342, 0.6411], ["Si", 0.5038, 0.0437, 0.8241], ["O", 0.0806, 0.8363, 0.5859], ["O", 0.8824, 0.1519, 0.2638], ["O", 0.6002, 0.7106, 0.7068], ["O", 0.0343, 0.0466, 0.5012], ["Zr", 0.3677, 0.2023, 0.0372], ["O", 0.2424, 0.3092, 0.0016], ["O", 0.0679, 0.9284, 0.1903], ["Zr", 0.8552, 0.3927, 0.8732], ["O", 0.5147, 0.2788, 0.9716], ["O", 0.2279, 0.5905, 0.9538], ["O", 0.7593, 0.9226, 0.0097], ["O", 0.8296, 0.0149, 0.6012], ["O", 0.7153, 0.1244, 0.1039], ["N", 0.8253, 0.7738, 0.5938]]}, "structure_after_r2scan": {"lattice_angstrom": [[11.365, -0.072, 0.137], [-0.072, 11.7, 0.148], [0.137, 0.148, 11.612]], "sites_fractional": [["O", 0.7364, 0.9691, 0.2727], ["O", 0.4192, 0.6811, 0.0716], ["O", 0.2081, 0.4399, 0.7975], ["O", 0.3311, 0.0249, 0.4233], ["O", 0.8034, 0.5784, 0.8499], ["Si", 0.7398, 0.0548, 0.9904], ["O", 0.9668, 0.5186, 0.973], ["O", 0.7291, 0.8876, 0.7759], ["O", 0.3002, 0.5967, 0.306], ["Zr", 0.986, 0.0543, 0.8315], ["N", 0.618, 0.7555, 0.9448], ["Si", 0.8952, 0.6356, 0.9373], ["O", 0.281, 0.8111, 0.2284], ["O", 0.4711, 0.5902, 0.8719], ["Si", 0.93, 0.1111, 0.5682], ["O", 0.2458, 0.9001, 0.8576], ["Si", 0.7477, 0.104, 0.2458], ["Zr", 0.7594, 0.3477, 0.5671], ["Si", 0.1343, 0.8204, 0.2333], ["Si", 0.1127, 0.7069, 0.6232], ["Si", 0.6123, 0.8109, 0.8062], ["O", 0.1218, 0.1424, 0.2906], ["O", 0.0216, 0.3345, 0.8508], ["Si", 0.7209, 0.7915, 0.0432], ["O", 0.7829, 0.2811, 0.7458], ["O", 0.9282, 0.8745, 0.4048], ["O", 0.4523, 0.5077, 0.6678], ["O", 0.8677, 0.2216, 0.5146], ["O", 0.1599, 0.4916, 0.14], ["O", 0.0139, 0.127, 0.0923], ["O", 0.022, 0.323, 0.1973], ["Si", 0.5257, 0.6441, 0.988], ["O", 0.1469, 0.6508, 0.4875], ["O", 0.5058, 0.9026, 0.8001], ["N", 0.7779, 0.5142, 0.6288], ["O", 0.1478, 0.7593, 0.0853], ["Zr", 0.1317, 0.4359, 0.9589], ["Zr", 0.3189, 0.5713, 0.7748], ["Zr", 0.4102, 0.3519, 0.5737], ["O", 0.0853, 0.3781, 0.5845], ["O", 0.8297, 0.7027, 0.0406], ["O", 0.2204, 0.3481, 0.3205], ["O", 0.5998, 0.5486, 0.0562], ["O", 0.3288, 0.2834, 0.7068], ["O", 0.6499, 0.1654, 0.3241], ["Zr", 0.6276, 0.3847, 0.0552], ["O", 0.7901, 0.346, 0.0077], ["Si", 0.8384, 0.7747, 0.4502], ["O", 0.661, 0.784, 0.1699], ["O", 0.986, 0.7243, 0.8756], ["O", 0.7153, 0.7781, 0.3866], ["N", 0.0716, 0.4762, 0.3742], ["O", 0.5782, 0.3481, 0.2163], ["Zr", 0.2675, 0.6428, 0.1416], ["Si", 0.2551, 0.0295, 0.8964], ["N", 0.211, 0.6979, 0.7268], ["Zr", 0.616, 0.2533, 0.8013], ["Si", 0.1156, 0.4127, 0.251], ["Si", 0.8329, 0.8914, 0.6782], ["O", 0.5395, 0.1224, 0.7217], ["O", 0.2207, 0.0456, 0.039], ["O", 0.2426, 0.264, 0.5084], ["Si", 0.0506, 0.9132, 0.4635], ["Zr", 0.615, 0.5417, 0.7297], ["O", 0.0693, 0.698, 0.279], ["Zr", 0.2872, 0.1745, 0.3536], ["O", 0.46, 0.2708, 0.4133], ["N", 0.2942, 0.4794, 0.5083], ["O", 0.1632, 0.1147, 0.8288], ["Zr", 0.1483, 0.7638, 0.9034], ["Si", 0.6555, 0.8552, 0.2871], ["O", 0.0411, 0.9449, 0.9613], ["O", 0.6705, 0.3637, 0.4238], ["Si", 0.0834, 0.0092, 0.0746], ["O", 0.9983, 0.6259, 0.6594], ["O", 0.0027, 0.1546, 0.6808], ["O", 0.8445, 0.1103, 0.9121], ["Si", 0.0096, 0.1845, 0.2199], ["Si", 0.8705, 0.6272, 0.5981], ["Zr", 0.3575, 0.8686, 0.3763], ["Si", 0.2925, 0.6094, 0.4436], ["Si", 0.1759, 0.3923, 0.4672], ["Si", 0.0375, 0.6138, 0.3911], ["O", 0.9514, 0.9163, 0.7497], ["O", 0.1528, 0.8802, 0.3708], ["O", 0.6232, 0.0747, 0.9117], ["O", 0.6442, 0.4218, 0.855], ["Si", 0.5867, 0.2881, 0.3427], ["O", 0.5212, 0.88, 0.321], ["N", 0.9046, 0.6428, 0.4487], ["Zr", 0.1494, 0.2857, 0.7132], ["O", 0.3738, 0.1718, 0.2015], ["N", 0.3913, 0.0809, 0.904], ["O", 0.3595, 0.7253, 0.4793], ["O", 0.5904, 0.3393, 0.645], ["Si", 0.5084, 0.0362, 0.8297], ["O", 0.0808, 0.8358, 0.5777], ["O", 0.8791, 0.1511, 0.2716], ["O", 0.5996, 0.7102, 0.7161], ["O", 0.0337, 0.0456, 0.4949], ["Zr", 0.3637, 0.2012, 0.0377], ["O", 0.2392, 0.3112, 0.008], ["O", 0.0611, 0.9289, 0.1864], ["Zr", 0.8516, 0.4047, 0.8608], ["O", 0.517, 0.2775, 0.9723], ["O", 0.2277, 0.6006, 0.9461], ["O", 0.7653, 0.9222, 0.0181], ["O", 0.8284, 0.0117, 0.6002], ["O", 0.718, 0.1233, 0.1089], ["N", 0.8234, 0.7713, 0.5982]]}, "run_times": ["r²SCAN and HSE06 on the channel's crystal in our DFT code (8 atoms): 8 s on 16 vCPUs (Intel Xeon).", "melt, quench and vibrations of the glass with PET-MAD, 6 runs (110 atoms): 1,999 to 2,077 s each on 4 vCPUs (AMD EPYC).", "r²SCAN relaxation of the glass in our DFT code, 6 runs (110 atoms): 209 to 580 s each on 16 vCPUs (Intel Xeon).", "levels of the glass in our DFT code, once with HSE06 and twice with dielectric-dependent PBE0, 6 runs (110 atoms): 206 to 447 s each on 16 vCPUs (AMD EPYC, Intel Xeon).", "melt and quench of the insulator on the channel with PET-MAD, 10 runs (281 atoms): 1,031 to 1,779 s each on 16 vCPUs (AMD EPYC).", "r²SCAN relaxation of the stack in our DFT code, 10 runs (377 atoms): 197 to 498 s each on 16 vCPUs (AMD EPYC, Intel Xeon)."]}